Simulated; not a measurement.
{"formula": "VF3·2H2O", "space_group": "P2_1/c", "property": "band gap and magnetic moments under pressure", "method": {"name": "r²SCAN+U+rVV10 (U = 1 eV on V), from cells of slightly less and more volume with the shape and atoms relaxed, at 0 K", "program": "dft", "known_error": "In our tests of r²SCAN on nine mostly stiff crystals without moments, the gap's dE/d ln V was on average 1.0 eV from the measured one and its dE/dP 7 meV per GPa, though a soft crystal's error per GPa can be many times that, and those tests say nothing of a magnet's slopes."}, "notes": ["Its molecules, chains or layers are only weakly bound to one another, so the modulus, and any slope per GPa, is rough.", "The remaining notes are on the crystal's structure and ground state.", "In our tests on five chlorides and bromides, the gap in r²SCAN with a U was up to 1.5 eV too narrow. We have tested no fluoride, whose gap may be several eV too narrow.", "r²SCAN+U+rVV10 can choose the wrong magnetic order, or give one to a crystal that really has none."], "caution": "Some of these results are doubtful; see the notes after them.", "values": {"gap_slope_with_pressure_meV_per_GPa": -12.2, "gap_slope_with_log_volume_eV": 0.35, "least_direct_gap_slope_with_log_volume_eV": 0.49, "log_moment_slope_with_log_volume": 0.01, "hydrostatic_bulk_modulus_GPa": 29.0}, "structure": {"cell": {"a": 5.398, "b": 9.81, "c": 7.161, "beta": 107.98}, "sites": [["V", "2a", 0, 0, 0], ["V", "2d", 0.5, 0, 0.5], ["O", "4e", 0.1265, 0.1634, 0.875], ["O", "4e", 0.2464, 0.6293, 0.0699], ["H", "4e", 0.2238, 0.148, 0.7812], ["H", "4e", 0.2265, 0.2318, 0.9684], ["H", "4e", 0.2464, 0.7241, 0.0246], ["H", "4e", 0.2485, 0.6326, 0.2075], ["F", "4e", 0.244, 0.6183, 0.4401], ["F", "4e", 0.2445, 0.0478, 0.2512], ["F", "4e", 0.3854, 0.1483, 0.6231]], "relaxed_in": "r²SCAN+U+rVV10 (U = 1 eV on V)", "starting_structure": "a measured one from the Crystallography Open Database"}, "ground_state": {"method": "r²SCAN+U+rVV10", "program": "dft", "energy_above_hull_meV_per_atom": 0, "band_gap_eV": 1.76, "magnetic_order": "antiferromagnetic"}, "notes_on_the_results": {"notes": ["With 2% less and more volume (steps of 0.02 in ln V), and the shape and atoms relaxed, in the same magnetic order, the pressure changes by +0.60 and −0.56 GPa, which is a bulk modulus of 29.0 GPa. Each 1% of volume changes a by 0.56%, b by 0.28% and c by 0.13%, and the angles too.", "The r²SCAN+U+rVV10 gap changes by −7 meV when squeezed and by +7 meV when stretched, so dE/d ln V is 0.35 eV and dE/dP is −12.2 meV per GPa.", "The least direct gap changes by −10 meV when squeezed and by +9 meV when stretched, so its dE/d ln V is 0.49 eV and its dE/dP is −17.0 meV per GPa.", "The integral of the spin density's size, which is 0.21 μB per atom, changes by −0.01% when squeezed and by +0.03% when stretched, so d ln m/d ln V is 0.01.", "A slope of under 1 eV in the volume is within the method's error, so even its sign is unsure.", "The remaining notes are on the crystal's structure and ground state.", "Its volume ends 5% smaller than in the measured structure from which it began. The calculation leaves out thermal and zero-point expansion."]}, "run_times": {"this_property": ["r²SCAN+U+rVV10 relaxation in a fixed cell, 9 runs (40 atoms, 108 k-points, spin-polarised): from 54 s (1 step) to 4.1 min (7 steps) on 16 vCPUs (AMD EPYC), summing to 22 min.", "r²SCAN+U+rVV10 single point with band energies, 3 runs (40 atoms, 108 k-points, bands at 47 k-points, spin-polarised): 38 to 50 s each on 16 vCPUs (AMD EPYC), summing to 2.2 min.", "Together these used 6.5 vCPU-hours."]}}